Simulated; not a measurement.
{"formula": "Cs2NaCrBr6", "space_group": "P-3m1", "property": "orbital make-up of the electronic states", "method": {"name": "r²SCAN+U+rVV10 (U = 1 eV on Cr), with Löwdin's projections of the states", "program": "our DFT code", "known_error": "In our tests on eleven compounds of Cr to Ni, VASP's U, which acts on other orbitals than our DFT code's, gave the d states 1 to 9 points more of the valence edge, in one made the lowest empty state another band's, and moved the d states' centre up by up to 0.4 eV and the anion's p down by up to 0.6 in the five where those were compared, while another choice of orbitals often changes a share by 10 to 60% of itself."}, "notes": ["Our DFT code projects the states on free atoms' orbitals, made orthogonal by Löwdin's method, and our own script averages over energy, so counts and shares are approximate.", "A shell's centre is the mean energy of the middle 80% of its filled states, over all its element's atoms, and its marks are the means around their 10% and 90% points. Its count includes its share of the bonds, so a formally empty shell has one too.", "Energies are from the valence-band top, and states are counted down to −17 eV. A shell may have gaps between its marks, so its centre is a mean and needn't be a level. Weight in a distant band can pull a mark far out, and the centre too.", "The U lowers the filled states of the shell that it acts on and raises the empty ones, so these figures depend on its size.", "The shares of the highest filled and the lowest empty state are means over any states that are degenerate with them. Those within 0.3 eV can differ, since a flatter band nearby can outweigh that state.", "The rest of the states lies in shells that aren't named, such as most elements' outer s, or in no orbital, as between the atoms. Most metals' empty p shells aren't projected on, so their neighbours' counts and shares take in part of that weight.", "The empty d shell of Cs isn't projected on, so the other atoms' shares take in part of that weight.", "These states are calculated without spin–orbit coupling, which would split Br 4p and Cs 5p.", "The remaining notes are on the crystal's structure and ground state.", "In our tests on five chlorides and bromides, the gap in r²SCAN with a U was up to 1.5 eV too narrow.", "r²SCAN+U+rVV10 can choose the wrong magnetic order, or give one to a crystal that really has none."], "structure": {"cell": {"a": 7.485, "c": 6.69}, "sites": [["Cs", "2d", "1/3", "2/3", 0.2581], ["Na", "1a", 0, 0, 0], ["Cr", "1b", 0, 0, 0.5], ["Br", "6i", 0.1616, 0.8384, 0.7154]], "relaxed_in": "r²SCAN+U+rVV10 (U = 1 eV on Cr)", "starting_structure": "a calculated one, made by putting other elements into a structure from the Materials Project or the Crystallography Open Database and relaxing it with the learned potential PET-OMat"}, "values": {"filled_shells": {"Cs 5p": {"electrons_per_atom": 6.0, "centre_eV": -6.66, "lower_mark_eV": -6.7, "upper_mark_eV": -6.6}, "Cr 3d": {"electrons_per_atom": 4.5, "centre_eV": -2.03, "lower_mark_eV": -3.5, "upper_mark_eV": -0.6}, "Br 4p": {"electrons_per_atom": 5.6, "centre_eV": -1.37, "lower_mark_eV": -2.8, "upper_mark_eV": -0.3}}, "shares_within_0.3_eV_of_the_valence_band_top_percent": {"Br 4p": 98, "Cr 3d": 1, "the rest": 1}, "shares_within_0.3_eV_of_the_conduction_band_bottom_percent": {"Cr 3d": 56, "Br 4p": 38, "the rest": 5}, "shares_of_the_highest_filled_state_percent": {"Br 4p": 100}, "shares_of_the_lowest_empty_state_percent": {"Cr 3d": 59, "Br 4p": 35, "the rest": 7}}, "ground_state": {"method": "r²SCAN+U+rVV10", "program": "our DFT code", "energy_above_hull_meV_per_atom": 6, "magnetic_order": "antiferromagnetic"}, "notes_on_the_results": {"notes": ["The highest energy at which Cs 5p holds most of the states is −6.58 eV, and the next band begins 2.80 eV above that."]}, "run_times": {"this_property": ["Our DFT code, r²SCAN+U+rVV10 single point with density of states (20 atoms, 4×4×4 k-mesh, 9×9×9 k-mesh for the density of states, spin-polarised): 2.9 min on 16 vCPUs (Intel Xeon)."]}}